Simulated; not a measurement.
{"formula": "CdSe", "space_group": "R3m", "property": "second-order optical susceptibility", "method": {"name": "r²SCAN perturbation theory to third order, for the electrons at low frequency with the ions held, on the structure from r²SCAN+rVV10", "program": "The DFT code, with our own scripts for the figures over directions", "known_error": "In our tests on CdTe, ZnGeP₂, GaAs and ZnO, whose gaps in r²SCAN are under 1.5 eV, the largest entries were 1.2, 1.2, 1.35 and 3.2 times those measured with infrared light (ZnO's by Zu et al., arXiv:2304.14532), and a smaller entry was far rougher."}, "notes": ["The response has local fields but no excitons, and keeps r²SCAN's own gap, which is about 1.1 eV on its k-mesh, though a mesh can miss the band edges.", "d is half of χ⁽²⁾, in Voigt's notation with x along a and z along c. Symmetry, and Kleinman's at low frequency, gives the entries that aren't listed, and all change sign in the inverted crystal.", "A powder's d is Kurtz and Perry's root mean square over orientations, which ignores phase matching. The largest d is a size, without its sign.", "Miller's ratio is the powder's d over the cube of the mean linear susceptibility."], "caution": "The crystal's structure or ground state is in some doubt; see the notes after the results.", "values": {"powder_d_pm_per_V": 19.0, "largest_d_with_pump_and_harmonic_polarised_alike_pm_per_V": 33.5, "light_polarised_for_that_d": "along c", "d_pm_per_V": {"d33": 33.5, "d31": -16.1, "d22": 9.25}, "refractive_indices_for_light_polarised": {"across c": 2.529, "along c": 2.539}, "miller_ratio_pm_per_V": 0.12}, "measured": ["Measured on CdSe (P63mc): refractive index 2.54 (single crystal, at 1060 nm, in the basal plane, 293 K).", "Measured on CdSe (hexagonal, P63mc): refractive index 2.471 (single crystal, at 3390 nm, along c).", "Measured on CdSe (wurtzite, P63mc): refractive index 2.5 (in the basal plane, 298 K, average between LO phonon and gap (n infinity)).", "Measured on CdSe (wurtzite, P63mc): refractive index 2.5 (along c, 298 K, average between LO phonon and gap (n infinity)).", "Measured on CdSe (hexagonal, P63mc): refractive index 2.4682 (single crystal, at 2000 nm, in the basal plane, 298 K).", "Measured on CdSe (hexagonal, 6mm, P63mc): refractive index 2.5059 (single crystal, at 1529.5 nm, along c)."], "structure": {"cell": {"a": 4.315, "c": 31.698}, "sites": [["Cd", "3a", 0, 0, 0], ["Cd", "3a", 0, 0, 0.2222], ["Cd", "3a", 0, 0, 0.4445], ["Se", "3a", 0, 0, 0.0835], ["Se", "3a", 0, 0, 0.3056], ["Se", "3a", 0, 0, 0.5279]], "relaxed_in": "r²SCAN+rVV10", "starting_structure": "a calculated one from the Alexandria database"}, "ground_state": {"method": "r²SCAN+rVV10", "program": "dft", "energy_above_hull_meV_per_atom": 0, "magnetic_order": "none"}, "notes_on_the_results": {"notes": ["The remaining notes are on the crystal's structure and ground state.", "At its size, the gap in r²SCAN+rVV10 is typically 20 to 40% too narrow, by our tests, and can be under half the real one."]}, "run_times": {"this_property": ["r²SCAN DFPT Raman tensors and χ⁽²⁾ with their ground state (6 atoms, 64 k-points, 800-point k-mesh for the density and further k-points of its own for the field's response): 12 min on 16 vCPUs (AMD EPYC)."]}}